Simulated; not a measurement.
{"formula": "BiVO4", "space_group": "I4_1/amd", "property": "point defect", "of": {"defect": "interstitial V"}, "method": {"name": "HSE06 supercell at one k-point, with the atoms held where r²SCAN left them after a search in PBEsol, and corrected for its size", "program": "VASP 6.6.1, with our DFT code for the band gap and the permittivities, and pydefect 0.10.1 for the correction", "known_error": "This sort of defect wasn't checked systematically, but donors' levels deeper than 0.1 eV were 0.3 eV from measured ones on average, and anion vacancies' 0.5 eV."}, "notes": ["Charges from +5 to +1 were calculated, in a supercell of 48 atoms whose images lie 9.7 Å apart. There, at one mean-value k-point, away from Γ, VASP relaxed 23 defect structures with PBEsol, and then, with r²SCAN, the best at each charge that the defect held. A relaxation stops, often at its first step in the second functional, once it is predicted to gain under 4 meV more in the first or 8 meV in the second, and that gain is counted. One that runs out of steps may have up to 50 meV left. The size correction (after Kumagai and Oba) uses a static permittivity of 49 to 52 by axis.", "Only its likeliest places were calculated, so a lower one may have been missed. Only the nearest neighbours are listed, so longer bonds may be left out.", "In such a compound of Bi and V, HSE06's gap may be too wide as well as too narrow, and the levels' depths err with it.", "The remaining notes are on the crystal's structure and ground state.", "With spin–orbit coupling a gap in r²SCAN is usually too narrow, so it needn't be nearer the real one than the gap without."], "caution": "Some of these results are doubtful; see the notes after them.", "values": {"host_band_gap_eV": 3.74, "stable_charges": [5, 4, 3, 2, 1, 0], "further_charges_may_be_stable": true, "transition_levels": [{"charges": "+5/+4", "above_valence_band_eV": 1.1, "below_conduction_band_eV": 2.64}, {"charges": "+4/+3", "above_valence_band_eV": 1.63, "below_conduction_band_eV": 2.11}, {"charges": "+3/+2", "above_valence_band_eV": 2.53, "below_conduction_band_eV": 1.21}, {"charges": "+2/+1", "above_valence_band_eV": 2.95, "below_conduction_band_eV": 0.79}, {"charges": "+1/0", "above_valence_band_eV": null, "below_conduction_band_eV": null}]}, "structure": {"origin_choice": 2, "cell": {"a": 7.303, "c": 6.441}, "sites": [["Bi", "4a", 0, 0.75, 0.125], ["V", "4b", 0, 0.25, 0.375], ["O", "16h", 0, 0.0689, 0.2059]], "relaxed_in": "r²SCAN", "starting_structure": "a measured one from the Crystallography Open Database"}, "ground_state": {"method": "r²SCAN", "program": "our DFT code", "energy_above_hull_meV_per_atom": 0, "magnetic_order": "none"}, "notes_on_the_results": {"notes": ["VASP then ran HSE06 on five of the defect's structures and on the perfect cell, with the atoms held. Those are the states that were stable in r²SCAN or might become so, with any other spin that lay lowest in PBEsol but that neither of the two could hold, and the hybrid hasn't tested any other charge. The valence-band top is the perfect cell's highest level, moved by r²SCAN's step from its k-point to the true top, and the gap of 3.7 eV is HSE06's by our DFT code. These values leave out spin–orbit coupling, which narrows the ground state's gap by 0.20 eV.", "As the Fermi level rises through the gap, the defect's charge goes from +5 to +4, then +3, then +2, then +1, then 0. (+5/+4) lies 1.10 eV above the valence-band top and 2.64 eV below the conduction-band bottom. (+4/+3) lies 1.63 eV above the valence-band top and 2.11 eV below the conduction-band bottom. (+3/+2) lies 2.53 eV above the valence-band top and 1.21 eV below the conduction-band bottom. (+2/+1) lies 2.95 eV above the valence-band top and 0.79 eV below the conduction-band bottom. (+1/0) isn't settled: at a charge of 0, a further electron may well be held like the one before it, but this method can't show by how much. It isn't known whether the defect can turn negative.", "Counting from the valence-band top, the study from r²SCAN's energies, in the same gap, has (+5/+4) at 1.46 eV; (+4/+3) at 1.75 eV; (+3/+2) at 2.32 eV; (+2/+1) at 3.21 eV; (+1/0) not settled.", "At a charge of +3, with two unpaired electrons and 90% of the atoms' spin on one V, it has 6 O at 1.99 to 2.06 Å. At a charge of +2, with three unpaired electrons and 80% of the atoms' spin on one V, it has 6 O at 2.05 to 2.09 Å. At a charge of +4, with one unpaired electron and 88% of the atoms' spin on one V, it has 6 O at 1.81 to 2.03 Å. At a charge of +1, with two unpaired electrons and 59% of the atoms' spin on one V, it has 6 O at 2.04 to 2.14 Å. At a charge of +5, it has 6 O at 1.78 to 2.09 Å, and 4 O atoms have moved 0.6 to 0.7 Å towards it.", "At a charge of +5, HSE06 leaves a force of 0.9 eV/Å, net of any in the perfect cell, on an atom, so that state might gain up to some tenths of an eV by relaxing.", "Where V has a partly filled d or f shell, its levels are less sure, since its structures and spins come from semilocal functionals, and a hybrid too can misplace such a shell. At a charge of +5 the correction for the cell's size is 1.4 eV. It takes the charge as a point, and hasn't been tested here at so high a charge, so what rests on that state is less sure than usual.", "Another form of this crystal is 1 meV per atom lower, so this one may be unstable to a distortion that this supercell can't hold.", "The remaining notes are on the crystal's structure and ground state.", "Without spin–orbit coupling, a wide gap in r²SCAN of an oxide of Bi is typically within about 10% of the measured edge of absorption."]}, "run_times": {"this_property": ["Our DFT code, r²SCAN single point (12 atoms, 4×4×4 k-mesh): 8 s on 4 vCPUs (AMD EPYC).", "Our DFT code, HSE06 single point with band energies (12 atoms, 4×4×4 k-mesh, bands at 3 k-points): 38 s on 16 vCPUs (AMD EPYC).", "Our DFT code, r²SCAN single point with band energies (12 atoms, 5×5×5 k-mesh, bands at 4 k-points): 7 s on 4 vCPUs (AMD EPYC).", "Our DFT code, r²SCAN DFPT Γ-point phonons, permittivity and Born charges with their ground state (12 atoms, 5×5×5 k-mesh, further k-points of its own for the field's response): 34 s on 16 vCPUs (AMD EPYC).", "pydefect, finite-size charge corrections, 34 runs: 2 to 4 s each on 4 vCPUs, summing to 85 s.", "Its runs, timed or not, include those on the perfect crystal, and the semilocal search for the defect's structures."]}}